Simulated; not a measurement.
{"material": "amorphous SiO₂/largely crystalline HfO₂ with an oxide layer of 50% In and 50% U", "family": "dipole layers between amorphous silica and largely crystalline hafnia", "design": {"dopant": "U", "codopant": "In", "share": 50}, "added_cations_1e14_per_cm2": {"In": 3.63, "U": 3.63}, "method": "Learned potentials made this structure. NEP89 quenched the two films, and PET-MAD relaxed them, and then, with every mass set to 25 u, melted the middle of the stack at 5000 K, held it at 3200 K for 4.5 ps, cooled it to 1400 K in 9 ps and then to 100 K, and relaxed it. r²SCAN at 500 eV (PAW, Γ point, dipole correction) then relaxed it for up to 12 steps, towards 0.12 eV/Å. Atoms tagged 0 stayed where the potentials put them, and those tagged 2 moved as one body. The undoped stacks' and crystalline oxides' values were calculated beforehand in the DFT code, with the same PAW files. A threshold shift is the vacuum step of a blank, which is the same stack with a layer of HfO₂, less this stack's.", "check_against_measurements": "This method missed its check: for six elements, differences between mean shifts were 0.32 V off, where 0.25 was allowed and predicting no change gives 0.44. That supports a large change's direction, and not its size. The other quantities are unchecked. No measured shift was compared for In. No measured shift was compared for U.", "limits": "There is no silicon channel, gate metal or fixed charge, and the layer was put at the interface by hand. The potentials have no explicit long-range electrostatics. PET-MAD's energies favour large dipoles more than r²SCAN's do, so it probably exaggerates differences between layers. The slab's free faces can set its gap. The melt's height is fixed by an assumed volume for each oxide, which the added thickness mostly repeats.", "note": "This is one small glass. Its step scatters from glass to glass by 0.6 to 1.2 V, depending on the layer, so only the mean of many is a prediction. A state's shares are as the DFT code divides it among the atoms, and another division would give other shares.", "zero_of_the_shifts": "The blank only adds HfO₂ to HfO₂, which should shift nothing, yet its vacuum step lies 0.26 ± 0.05 V from that of the stack with no layer, for an unknown cause. So the zero of these shifts is unsure by about that much, and those from the blank were mostly more negative than the measured ones. This layer's mean shift is negative from the blank and positive from the stack with no layer, so the calculation doesn't show which way it moves a threshold.", "threshold_shift_of_all_cells_V": {"mean": -0.14, "standard_error": 0.062, "cells": 125, "mean_from_the_stack_with_no_layer": 0.115}, "r2SCAN": {"vacuum_step_hafnia_less_silica_eV": -2.611, "slab_gap_eV": 1.018, "highest_filled_state_shares": {"O": 0.91, "Si": 0.02, "Hf": 0.0, "U": 0.06, "In": 0.01}, "lowest_empty_state_shares": {"O": 0.12, "Si": 0.0, "Hf": 0.01, "U": 0.87, "In": 0.0}, "threshold_shift_V": 1.26, "largest_force_left_eV_per_angstrom": 0.116, "dopants": {"In": {"effective_coordination_number": 4.02, "oxygen_bond_angstrom": 2.084, "share_of_its_oxygens_on_Si": 0.36, "share_of_its_oxygens_on_Hf": 0.36}, "U": {"effective_coordination_number": 5.37, "oxygen_bond_angstrom": 2.088, "share_of_its_oxygens_on_Si": 0.3, "share_of_its_oxygens_on_Hf": 0.48}}, "Si_O_Si_bridges": 41, "oxygens_on_one_Si": 14, "O_O_bonds": 0}, "structure_from_the_learned_potentials": {"cell_angstrom": [10.5, 10.5, 30.0], "elements": "O O O O Si O O Si O Si O Si O O O O O Si Si O O Si Si Si O Si O O O Si O O O Si Si O O O Si O Si O O Si O Si O O Si O O O O O Si O O O O O O Si O Si Si O O O Si O O Si O O Hf O O O O O Hf O Hf Hf O O O Hf Hf O Hf Hf O O Hf Hf O O O O O O O O O Hf O O Hf Hf O O O O O O O Hf O O O Hf Hf Hf O Hf Hf O O O Hf O O O Hf O O O Hf O Hf O Hf O O O O U In O O U O O In O O O O In U U O O O In O O O O", "tags": "11101010110011101010101001111111010100000111000000000001100111001111000111221212221211212222211111112212122121221211212111211122221221122111212211111111111111111111111111", "positions_angstrom": [[3.463, 4.08, 11.82], [7.666, 8.005, 10.003], [2.707, 5.382, 16.719], [5.884, 2.443, 5.668], [10.472, 2.446, 11.248], [0.564, 1.267, 5.583], [9.232, 6.786, 15.106], [8.22, 1.629, 8.468], [8.922, 5.852, 9.261], [3.931, 3.504, 10.397], [4.979, 0.571, 7.434], [3.121, 4.092, 7.851], [0.472, 8.514, 12.242], [0.796, 9.714, 9.949], [2.208, 8.754, 14.809], [8.508, 2.124, 5.429], [4.118, 8.096, 16.89], [9.2, 8.319, 6.046], [1.554, 8.462, 9.199], [8.0, 7.351, 5.439], [5.585, 0.696, 10.109], [5.835, 0.018, 8.687], [0.79, 10.069, 11.574], [1.862, 1.843, 8.946], [3.276, 1.653, 5.799], [4.464, 7.872, 9.181], [7.916, 1.934, 10.036], [3.456, 4.68, 9.333], [9.406, 3.69, 10.983], [0.621, 6.979, 11.592], [7.352, 5.451, 11.322], [1.038, 7.144, 10.024], [7.012, 6.582, 7.716], [8.856, 5.217, 10.767], [3.934, 6.487, 6.338], [3.111, 8.644, 9.608], [9.583, 1.3, 7.665], [5.411, 6.386, 5.644], [4.66, 1.943, 6.618], [0.157, 7.94, 5.396], [6.974, 6.236, 6.115], [10.268, 0.878, 11.844], [3.118, 2.12, 9.952], [5.62, 3.787, 17.061], [1.915, 0.639, 7.854], [9.534, 1.0, 6.062], [1.792, 3.168, 7.983], [2.84, 7.321, 5.479], [8.152, 7.243, 8.677], [7.395, 0.229, 8.28], [2.162, 9.77, 5.593], [4.149, 7.168, 7.78], [7.429, 4.682, 5.797], [3.195, 5.057, 6.563], [1.643, 8.293, 5.976], [2.394, 4.086, 14.17], [5.026, 6.968, 10.409], [9.048, 9.944, 5.794], [7.467, 2.858, 7.71], [9.712, 6.23, 11.727], [5.519, 3.214, 10.496], [6.442, 1.901, 10.813], [4.41, 3.12, 7.707], [1.981, 0.748, 6.208], [2.099, 4.378, 12.625], [0.512, 2.008, 9.79], [5.57, 8.96, 8.786], [1.656, 5.963, 12.375], [7.337, 3.072, 6.102], [9.196, 7.953, 7.648], [1.437, 8.235, 7.573], [8.844, 0.297, 15.998], [0.539, 8.927, 20.943], [9.692, 0.559, 19.123], [2.243, 0.694, 24.176], [0.491, 7.092, 24.6], [4.236, 2.96, 16.719], [2.247, 9.94, 22.592], [7.543, 0.646, 20.396], [5.744, 9.948, 22.588], [9.242, 0.695, 24.174], [5.744, 7.421, 22.789], [9.349, 4.665, 20.461], [5.743, 0.698, 24.172], [0.551, 7.162, 17.091], [1.877, 1.842, 16.982], [5.743, 2.171, 22.782], [0.598, 7.37, 19.174], [7.495, 8.534, 23.072], [7.494, 4.652, 24.545], [5.743, 5.947, 24.177], [0.495, 3.28, 23.074], [3.995, 4.651, 24.549], [3.996, 3.908, 20.953], [9.086, 9.75, 20.486], [2.387, 9.914, 20.437], [7.784, 8.507, 12.771], [9.156, 8.226, 19.144], [7.664, 5.913, 20.432], [2.53, 3.683, 18.839], [0.494, 4.65, 24.545], [9.244, 7.416, 22.779], [0.179, 4.153, 16.091], [7.497, 7.094, 24.599], [7.342, 8.664, 20.936], [7.494, 3.284, 23.071], [2.244, 7.413, 22.786], [2.513, 6.447, 19.305], [3.992, 8.532, 23.076], [2.07, 4.807, 20.53], [7.494, 9.902, 24.547], [0.492, 9.9, 24.542], [7.803, 6.313, 17.364], [2.244, 2.163, 22.784], [6.621, 8.519, 15.931], [4.027, 8.837, 20.898], [3.992, 7.093, 24.604], [7.284, 7.296, 19.063], [9.245, 2.166, 22.784], [4.048, 0.836, 20.418], [5.609, 3.616, 18.73], [5.89, 4.665, 20.472], [3.993, 3.284, 23.074], [2.07, 3.706, 16.03], [1.531, 9.219, 18.658], [9.748, 5.7, 16.78], [2.243, 5.944, 24.177], [5.743, 4.699, 22.59], [3.993, 1.843, 24.6], [3.995, 9.902, 24.549], [3.933, 6.401, 17.776], [7.493, 1.845, 24.598], [9.241, 9.944, 22.589], [8.931, 3.295, 18.843], [5.741, 10.117, 20.392], [9.245, 4.693, 22.588], [0.494, 1.841, 24.603], [5.412, 6.262, 19.272], [0.65, 0.454, 17.743], [3.767, 0.181, 17.697], [9.243, 5.946, 24.171], [7.482, 3.469, 20.953], [0.495, 8.53, 23.071], [2.246, 4.692, 22.593], [10.006, 5.592, 18.769], [2.22, 10.481, 12.153], [9.526, 1.556, 16.796], [7.751, 1.862, 18.455], [0.366, 8.126, 15.129], [0.479, 6.112, 20.874], [5.239, 9.073, 12.457], [6.577, 7.367, 11.794], [1.034, 3.239, 12.172], [6.631, 1.602, 12.357], [6.725, 10.358, 13.371], [5.458, 5.327, 16.59], [5.874, 1.049, 18.615], [1.786, 1.117, 19.461], [4.97, 10.403, 14.86], [7.044, 6.572, 15.366], [3.532, 2.007, 18.631], [5.373, 9.726, 16.759], [6.105, 6.474, 13.591], [8.366, 0.292, 14.51], [10.112, 9.756, 16.288], [3.457, 9.483, 13.413], [6.011, 8.916, 18.734], [7.549, 0.143, 17.034], [6.985, 2.996, 16.719], [0.52, 3.52, 20.942]]}, "structure_after_r2SCAN": {"cell_angstrom": [10.5, 10.5, 30.0], "elements": "O O O O Si O O Si O Si O Si O O O O O Si Si O O Si Si Si O Si O O O Si O O O Si Si O O O Si O Si O O Si O Si O O Si O O O O O Si O O O O O O Si O Si Si O O O Si O O Si O O Hf O O O O O Hf O Hf Hf O O O Hf Hf O Hf Hf O O Hf Hf O O O O O O O O O Hf O O Hf Hf O O O O O O O Hf O O O Hf Hf Hf O Hf Hf O O O Hf O O O Hf O O O Hf O Hf O Hf O O O O U In O O U O O In O O O O In U U O O O In O O O O", "tags": "11101010110011101010101001111111010100000111000000000001100111001111000111221212221211212222211111112212122121221211212111211122221221122111212211111111111111111111111111", "positions_angstrom": [[3.498, 4.098, 11.791], [7.664, 8.022, 10.002], [2.86, 5.86, 16.521], [5.884, 2.443, 5.668], [10.475, 2.494, 11.249], [0.564, 1.267, 5.583], [9.319, 7.15, 14.994], [8.22, 1.629, 8.468], [8.931, 5.877, 9.283], [3.942, 3.519, 10.36], [4.979, 0.571, 7.434], [3.121, 4.092, 7.851], [0.499, 8.574, 12.259], [0.74, 9.738, 9.922], [2.273, 9.118, 14.781], [8.508, 2.124, 5.429], [4.265, 8.577, 16.821], [9.2, 8.319, 6.046], [1.53, 8.496, 9.179], [8.0, 7.351, 5.439], [5.61, 0.717, 10.112], [5.835, 0.018, 8.687], [0.774, 10.13, 11.526], [1.862, 1.843, 8.946], [3.276, 1.653, 5.799], [4.428, 7.896, 9.173], [7.938, 1.956, 10.034], [3.45, 4.701, 9.32], [9.399, 3.731, 11.008], [0.631, 7.027, 11.583], [7.361, 5.534, 11.353], [1.011, 7.191, 10.017], [7.012, 6.582, 7.716], [8.861, 5.262, 10.791], [3.934, 6.487, 6.338], [3.083, 8.687, 9.594], [9.583, 1.3, 7.665], [5.411, 6.386, 5.644], [4.66, 1.943, 6.618], [0.157, 7.94, 5.396], [6.974, 6.236, 6.115], [10.251, 0.924, 11.852], [3.125, 2.131, 9.948], [5.76, 4.234, 16.982], [1.915, 0.639, 7.854], [9.534, 1.0, 6.062], [1.792, 3.168, 7.983], [2.84, 7.321, 5.479], [8.152, 7.243, 8.677], [7.395, 0.229, 8.28], [2.162, 9.77, 5.593], [4.149, 7.168, 7.78], [7.429, 4.682, 5.797], [3.195, 5.057, 6.563], [1.643, 8.293, 5.976], [2.454, 4.205, 14.11], [4.968, 7.048, 10.455], [9.048, 9.944, 5.794], [7.467, 2.858, 7.71], [9.73, 6.272, 11.75], [5.536, 3.259, 10.426], [6.45, 1.957, 10.77], [4.41, 3.12, 7.707], [1.981, 0.748, 6.208], [2.131, 4.438, 12.561], [0.52, 2.029, 9.805], [5.555, 8.967, 8.808], [1.695, 6.021, 12.328], [7.337, 3.072, 6.102], [9.196, 7.953, 7.648], [1.437, 8.235, 7.573], [8.963, 0.694, 15.883], [0.655, 9.421, 20.839], [9.791, 1.015, 18.999], [2.362, 1.2, 24.066], [0.609, 7.598, 24.49], [4.391, 3.378, 16.648], [2.365, 10.446, 22.482], [7.675, 1.127, 20.323], [5.863, 10.454, 22.478], [9.361, 1.201, 24.064], [5.862, 7.927, 22.679], [9.459, 5.131, 20.357], [5.862, 1.203, 24.063], [0.641, 7.588, 16.983], [2.019, 2.242, 16.893], [5.862, 2.677, 22.673], [0.706, 7.825, 19.041], [7.613, 9.04, 22.962], [7.613, 5.158, 24.435], [5.862, 6.453, 24.067], [0.614, 3.786, 22.964], [4.113, 5.157, 24.439], [4.103, 4.396, 20.826], [9.21, 10.216, 20.381], [2.499, 10.381, 20.336], [7.819, 8.642, 12.704], [9.27, 8.695, 19.045], [7.784, 6.391, 20.331], [2.622, 4.144, 18.688], [0.612, 5.156, 24.435], [9.363, 7.922, 22.669], [0.317, 4.56, 16.084], [7.615, 7.6, 24.489], [7.447, 9.151, 20.821], [7.613, 3.79, 22.961], [2.362, 7.919, 22.676], [2.621, 6.892, 19.165], [4.111, 9.038, 22.966], [2.175, 5.285, 20.413], [7.612, 10.408, 24.437], [0.611, 10.406, 24.433], [7.92, 6.764, 17.278], [2.362, 2.669, 22.674], [6.727, 8.937, 15.754], [4.154, 9.319, 20.772], [4.11, 7.599, 24.494], [7.408, 7.757, 18.955], [9.363, 2.672, 22.674], [4.168, 1.332, 20.363], [5.761, 4.071, 18.646], [6.005, 5.161, 20.364], [4.112, 3.789, 22.964], [2.198, 4.12, 15.988], [1.64, 9.672, 18.555], [9.862, 6.117, 16.689], [2.362, 6.449, 24.068], [5.862, 5.205, 22.48], [4.111, 2.349, 24.49], [4.113, 10.407, 24.439], [4.035, 6.847, 17.643], [7.611, 2.35, 24.488], [9.36, 10.45, 22.479], [9.086, 3.72, 18.742], [5.864, 10.6, 20.287], [9.363, 5.199, 22.478], [0.612, 2.347, 24.493], [5.526, 6.735, 19.164], [0.757, 0.87, 17.619], [3.884, 0.649, 17.707], [9.362, 6.452, 24.061], [7.603, 3.95, 20.828], [0.613, 9.035, 22.961], [2.364, 5.198, 22.483], [10.101, 6.04, 18.68], [2.216, 10.578, 12.036], [9.657, 1.972, 16.644], [7.886, 2.315, 18.377], [0.405, 8.528, 14.966], [0.598, 6.594, 20.763], [5.284, 9.22, 12.51], [6.57, 7.453, 11.766], [1.052, 3.296, 12.156], [6.623, 1.725, 12.33], [6.849, 10.481, 13.287], [5.58, 5.77, 16.528], [6.024, 1.499, 18.547], [1.878, 1.579, 19.374], [5.025, 10.765, 14.834], [7.163, 6.963, 15.268], [3.626, 2.452, 18.554], [5.52, 10.175, 16.652], [6.15, 6.604, 13.582], [8.456, 0.584, 14.411], [10.21, 10.144, 16.203], [3.498, 9.713, 13.328], [6.155, 9.393, 18.595], [7.673, 0.584, 16.94], [7.149, 3.483, 16.649], [0.64, 3.998, 20.827]]}, "run_times": ["melt and quench of 2 cells with the learned potential PET-MAD, 64 runs (170 atoms): 2,720 to 5,560 s each on 4 vCPUs (AMD EPYC, Intel Xeon).", "r²SCAN relaxation, 128 runs (170 atoms): 458 to 3,159 s each on 16 vCPUs (AMD EPYC, Intel Xeon).", "HSE06 single point, 4 runs (170 atoms): 828 to 1,350 s each on 16 vCPUs (AMD EPYC, Intel Xeon)."]}